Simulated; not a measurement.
{"formula": "Ba3IrZn", "space_group": "P2_1/m", "property": "relaxed structure and formation energy", "method": {"name": "r²SCAN+rVV10", "program": "our DFT code", "known_error": "On layered crystals in our tests, it missed measured formation enthalpies by 0.08 eV per atom and volumes by 1.9% on average. Its competing phases and elements may have used any of our builds. Put on one zero, their energies agreed within 0.13 meV per atom in nine of ten, but about one magnetic run in fifty ended in another state."}, "notes": ["The values with spin–orbit coupling rest on a further run, with no atom moved. All the others leave it out. In our tests on six compounds, our DFT code and VASP differed by 0.01 eV per atom on average in the coupling's effect on the formation energy.", "The hull is built from a list of measured and predicted phases of these elements, in the same method. Most of those were relaxed by a learned potential and then loosely by DFT, which in a few left the potential's cell as it was.", "In our tests the cohesive energies of 22 transition metals missed by 0.4 eV per atom on average, and a compound carries its elements' errors in proportion.", "The states at the Fermi level are averaged over about 0.1 eV.", "A label such as Ba1 counts that element's sites, in the structure's order.", "The formation energy is relative to bcc Ba, fcc Ir and hcp Zn.", "Our list of phases has no other structure of this formula, so none was compared."], "caution": "Some of these results are doubtful; see the notes after them.", "structure": {"cell": {"a": 7.501, "b": 4.286, "c": 11.833, "beta": 91.89}, "sites": [["Ba", "2e", 0.1726, 0.25, 0.231], ["Ba", "2e", 0.7171, 0.25, 0.1176], ["Ba", "2e", 0.7713, 0.25, 0.4662], ["Ir", "2e", 0.1296, 0.25, 0.7018], ["Zn", "2e", 0.4629, 0.25, 0.7027]], "relaxed_in": "r²SCAN+rVV10", "before_relaxation": {"source": "a calculated one from the Alexandria database", "space_group": "P2_1/m", "cell": {"a": 7.771, "b": 4.379, "c": 11.948, "beta": 90.33}, "sites": [["Ba", "2e", 0.1735, 0.25, 0.2493], ["Ba", "2e", 0.7434, 0.25, 0.075], ["Ba", "2e", 0.7459, 0.25, 0.4272], ["Ir", "2e", 0.1428, 0.25, 0.7482], ["Zn", "2e", 0.4651, 0.25, 0.7493]]}}, "values": {"formation_energy_eV_per_atom": -0.181, "energy_above_hull_meV_per_atom": 64, "cohesive_energy_eV_per_atom": 3.37, "band_gap_eV": 0.0, "states_at_fermi_level_per_eV_per_atom": 0.7, "unenhanced_sommerfeld_coefficient_mJ_per_K2_per_mol_of_atoms": 1.66, "density_g_per_cm3": 5.85, "volume_Å3_per_atom": 38.02, "magnetic_order": "none", "kind_of_order_is_decided_in_this_method": false, "formation_energy_with_spin_orbit_eV_per_atom": -0.161, "band_gap_with_spin_orbit_eV": 0.0, "states_at_fermi_level_with_spin_orbit_per_eV_per_atom": 0.72, "dimensions_of_bonding": 2, "is_polar": false, "nearest_neighbours_Å": {"Ir–Zn": 2.5, "Ba–Ir": 3.03}, "neighbours": {"Ba1": "2 Ir at 3.24 Å, 2 Zn at 3.54 Å and 7 Ba (1 at 3.63 and 6 at 4.17 to 4.34 Å)", "Ba2": "2 Ir at 3.21 Å, 2 Zn at 3.34 Å and 1 Ba at 3.63 Å", "Ba3": "3 Ir (2 at 3.03 and 1 at 3.81 Å), 3 Zn (2 at 3.38 and 1 at 3.69 Å) and 8 Ba at 4.10 to 4.29 Å", "Ir": "1 Zn at 2.50 Å and 7 Ba (6 at 3.03 to 3.24 and 1 at 3.81 Å)", "Zn": "1 Ir at 2.50 Å and 7 Ba at 3.34 to 3.69 Å"}, "lowest_mixture_of_other_formulas": [{"formula": "Ba2IrZn", "space_group": "R3m", "share_of_atoms": 0.457, "formation_energy_eV_per_atom": -0.282, "structure_is_from": "OQMD"}, {"formula": "Ba6Ir", "space_group": "Pnma", "share_of_atoms": 0.4, "formation_energy_eV_per_atom": -0.159, "structure_is_from": "Alexandria"}, {"formula": "BaIrZn3", "space_group": "Imma", "share_of_atoms": 0.143, "formation_energy_eV_per_atom": -0.371, "structure_is_from": "OQMD"}], "energy_above_that_mixture_meV_per_atom": 64}, "notes_on_the_results": {"notes": ["DFT reaches this structure both by itself and after a learned potential has taken the relaxation's first steps. No distortion of lower symmetry was looked for, except any that an order of spins or orbitals brings, so the crystal may be unstable against one.", "The crystal's relaxation moved far from the starting structure.", "The strongest bonds, judged by their lengths, form layers, and the shortest contact between those is Ba–Ba at 4.73 Å.", "No lower state came from starting with parallel spins.", "Without a learned potential's first steps, moments of up to 0.02 μB survive, but gain under 1 meV per atom."]}, "run_times": {"relaxation_and_ground_state": ["The learned potential PET-MAD, first guess at the structure, which DFT may not use (10 atoms): 13 s on 4 vCPUs (AMD EPYC).", "Our DFT code, r²SCAN+rVV10 single point, 4 runs (10 atoms): from 17 s (96 k-points, light settings) to 59 s (24 k-points, spin-polarised) on 4 vCPUs (Intel Xeon), summing to 2.5 min.", "Our DFT code, r²SCAN+rVV10 single point, 4 runs (10 atoms, 96 k-points, spin-polarised, light settings): 10 to 12 s each on 16 vCPUs (AMD EPYC), summing to 44 s.", "Our DFT code, r²SCAN+rVV10 relaxation, 6 runs (10 atoms): from 11 s (120 k-points, 2 steps) to 53 s (120 k-points, 14 steps) on 16 vCPUs, summing to 3.4 min.", "Our DFT code, r²SCAN+rVV10 single point with band energies (10 atoms, 120 k-points, bands at 178 k-points): 10 s on 16 vCPUs (AMD EPYC).", "Our DFT code, r²SCAN+rVV10 single point with density of states (10 atoms, 70 k-points, 560-point k-mesh for the density of states): 15 s on 16 vCPUs (AMD EPYC).", "Our DFT code, r²SCAN+rVV10+SOC single point with density of states (10 atoms, 70 k-points, 560-point k-mesh for the density of states): 47 s on 16 vCPUs (AMD EPYC).", "Together these used 96 vCPU-minutes."]}}